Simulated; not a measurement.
{"series": "Capture at the (+2/+1) level of As_N in wurtzite GaN, alone and with a neighbouring defect", "what_changes": "the neighbour", "about": "These values are gathered from the members' own records, and the series may have further members that aren't given here. A pair of members is compared in the methods that have both. The methods disagree on it if two put it in opposite orders, each by more than any stated margin, and it's otherwise too close to tell if one is within that margin. Signs are counted likewise. A percentage is null where the mean size is within the margin. Agreement between methods doesn't show that they're right.", "quantities": [{"quantity": "the level above the valence band, in eV", "methods_and_checks": ["DFT, in supercells of 120 to 224 sites, with the screened hybrid HSE06, r²SCAN with 1/ε∞ of exact exchange (DD-r²SCAN), the middle-range hybrid HISS and plain r²SCAN. Each has its own band edges and its own curves, along the line between the two charges' minima. A small v is a vacancy. HSE06's levels passed their lab check, missing 55 measured ones, mostly in Si, Ge and GaN, by 0.13 eV on average (10% of the gap), while HISS's and r²SCAN's failed it. HSE06's differences within a host missed by 0.14 eV, nearly their own mean size, its only three in oxides were about 0.4 eV too shallow, and no gate oxide or silicon nitride was checked."], "members": [{"member": "As_N–v_N", "note": "+2 is never the stable charge. It's outside the gap in r²SCAN.", "HSE06": 0.45, "DD-r²SCAN": 0.71, "HISS": 0.87, "r²SCAN": -0.06}, {"member": "As_N–Be_Ga", "note": "Its own record has further notes. It's outside the gap in r²SCAN.", "DD-r²SCAN": 0.52, "HISS": 0.62}, {"member": "As_N–B_Ga", "note": "Its own record has further notes. It's outside the gap in r²SCAN.", "HSE06": 0.5, "DD-r²SCAN": 0.61, "HISS": 0.87, "r²SCAN": -0.2}, {"member": "As_N–O_N", "note": "Its own record has further notes. It's outside the gap in r²SCAN.", "HSE06": 0.08, "DD-r²SCAN": 0.27, "r²SCAN": -0.25}, {"member": "As_N–F_N", "note": "+1 is never the stable charge. Its own record has further notes.", "HSE06": 2.44, "DD-r²SCAN": 2.63, "HISS": 2.91, "r²SCAN": 1.82}, {"member": "As_N–Mg_Ga", "note": "+2 is never the stable charge. +1 is never the stable charge. Its own record has further notes. It's outside the gap in r²SCAN.", "DD-r²SCAN": 0.49, "HISS": 0.58}, {"member": "Al_Ga–As_N", "note": "Its own record has further notes. It's outside the gap in r²SCAN.", "DD-r²SCAN": 0.16, "HISS": 0.37}, {"member": "As_N–P_N", "HSE06": 0.99, "DD-r²SCAN": 1.08, "HISS": 1.25, "r²SCAN": 0.35}, {"member": "As_N–S_N", "note": "Its own record has further notes. It's outside the gap in r²SCAN.", "DD-r²SCAN": 0.37, "r²SCAN": -0.19}, {"member": "As_N–Sc_Ga", "note": "Its own record has further notes. It's outside the gap in r²SCAN.", "HSE06": 0.05, "DD-r²SCAN": 0.22, "HISS": 0.24, "r²SCAN": -0.3}, {"member": "As_N–Mn_Ga", "HSE06": 0.46, "DD-r²SCAN": 0.58, "HISS": 0.46}, {"member": "As_N–Ga_i", "note": "+2 is never the stable charge. Its own record has further notes.", "HSE06": 1.86, "HISS": 2.19, "r²SCAN": 1.33}, {"member": "As_N–As_N", "HISS": 1.41}]}, {"quantity": "the mean of the two charges' relaxation energies, in eV", "methods_and_checks": ["DFT, in supercells of 120 to 224 sites, with the screened hybrid HSE06, r²SCAN with 1/ε∞ of exact exchange (DD-r²SCAN), the middle-range hybrid HISS and plain r²SCAN. Each has its own band edges and its own curves, along the line between the two charges' minima. A small v is a vacancy. These missed their lab check: 20 in HSE06, mostly in GaN, were too large by 0.17 eV on average (53% of their mean), as an offset and not a factor, though changes within a host were good to 28%."], "members": [{"member": "As_N–v_N", "note": "+2 is never the stable charge. r²SCAN's rests on an extended curve.", "HSE06": 0.7, "HISS": 0.83, "r²SCAN": 0.58}, {"member": "As_N–Be_Ga", "note": "Its own record has further notes. r²SCAN's rests on an extended curve.", "HSE06": 0.6, "DD-r²SCAN": 0.63, "HISS": 0.71, "r²SCAN": 0.47}, {"member": "As_N–B_Ga", "note": "Its own record has further notes. r²SCAN's rests on an extended curve.", "HSE06": 1.35, "DD-r²SCAN": 1.38, "HISS": 1.61, "r²SCAN": 1.09}, {"member": "As_N–O_N", "note": "Its own record has further notes. r²SCAN's rests on an extended curve.", "HSE06": 0.44, "DD-r²SCAN": 0.46}, {"member": "As_N–F_N", "note": "+1 is never the stable charge. Its own record has further notes. HSE06's, DD-r²SCAN's, HISS's and r²SCAN's rest on an extended curve.", "HISS": 1.53}, {"member": "As_N–Mg_Ga", "note": "+2 is never the stable charge. +1 is never the stable charge. Its own record has further notes.", "HSE06": 0.6, "DD-r²SCAN": 0.63}, {"member": "Al_Ga–As_N", "note": "Its own record has further notes. HSE06's, DD-r²SCAN's and r²SCAN's rest on an extended curve.", "HSE06": 1.54, "DD-r²SCAN": 1.57, "HISS": 1.83}, {"member": "As_N–P_N", "HSE06": 1.02, "DD-r²SCAN": 1.04, "HISS": 1.17, "r²SCAN": 0.84}, {"member": "As_N–S_N", "note": "Its own record has further notes. r²SCAN's rests on an extended curve.", "HSE06": 0.48, "DD-r²SCAN": 0.49, "HISS": 0.57, "r²SCAN": 0.35}, {"member": "As_N–Sc_Ga", "note": "Its own record has further notes. r²SCAN's rests on an extended curve.", "HSE06": 0.45, "DD-r²SCAN": 0.46, "HISS": 0.55}, {"member": "As_N–Mn_Ga", "HSE06": 0.62, "DD-r²SCAN": 0.59, "HISS": 0.65, "r²SCAN": 0.55}, {"member": "As_N–Ga_i", "note": "+2 is never the stable charge. Its own record has further notes.", "HSE06": 0.86, "DD-r²SCAN": 0.89, "HISS": 0.95, "r²SCAN": 0.78}, {"member": "As_N–As_N", "HSE06": 0.91, "DD-r²SCAN": 0.93, "HISS": 1.03, "r²SCAN": 0.77}]}, {"quantity": "the classical barrier to capturing an electron, in eV, where the level is in the gap and the curves give one under 2.5", "methods_and_checks": ["DFT, in supercells of 120 to 224 sites, with the screened hybrid HSE06, r²SCAN with 1/ε∞ of exact exchange (DD-r²SCAN), the middle-range hybrid HISS and plain r²SCAN. Each has its own band edges and its own curves, along the line between the two charges' minima. A small v is a vacancy. These missed their lab check: half of 16 in HSE06 were 0.12 to 2.3 eV where the measured activation energy is under 0.09, so a high one doesn't show that the real capture is slow."], "members": [{"member": "As_N–v_N", "note": "+2 is never the stable charge."}, {"member": "As_N–Be_Ga", "note": "Its own record has further notes."}, {"member": "As_N–B_Ga", "note": "Its own record has further notes. HSE06's rests on an extended curve."}, {"member": "As_N–O_N", "note": "Its own record has further notes. HSE06's is over 2.5."}, {"member": "As_N–F_N", "note": "+1 is never the stable charge. Its own record has further notes. HSE06's, DD-r²SCAN's, HISS's and r²SCAN's rest on an extended curve.", "HSE06": 0.06, "DD-r²SCAN": 0.02, "HISS": 0.03}, {"member": "As_N–Mg_Ga", "note": "+2 is never the stable charge. +1 is never the stable charge. Its own record has further notes."}, {"member": "Al_Ga–As_N", "note": "Its own record has further notes. HSE06's, DD-r²SCAN's and HISS's rest on an extended curve."}, {"member": "As_N–P_N"}, {"member": "As_N–S_N", "note": "Its own record has further notes."}, {"member": "As_N–Sc_Ga", "note": "Its own record has further notes. HSE06's is over 2.5."}, {"member": "As_N–Mn_Ga", "note": "HSE06's, DD-r²SCAN's and r²SCAN's rest on an extended curve."}, {"member": "As_N–Ga_i", "note": "+2 is never the stable charge. Its own record has further notes.", "r²SCAN": 0.04}, {"member": "As_N–As_N"}]}, {"quantity": "the classical barrier to capturing a hole, in eV, where the level is in the gap and the curves give one under 2.5", "methods_and_checks": ["DFT, in supercells of 120 to 224 sites, with the screened hybrid HSE06, r²SCAN with 1/ε∞ of exact exchange (DD-r²SCAN), the middle-range hybrid HISS and plain r²SCAN. Each has its own band edges and its own curves, along the line between the two charges' minima. A small v is a vacancy. These missed their lab check: half of 16 in HSE06 were 0.12 to 2.3 eV where the measured activation energy is under 0.09, so a high one doesn't show that the real capture is slow."], "members": [{"member": "As_N–v_N", "note": "+2 is never the stable charge. DD-r²SCAN's and HISS's rest on an extended curve.", "HSE06": 0.01, "DD-r²SCAN": 0.0, "HISS": 0.01}, {"member": "As_N–Be_Ga", "note": "Its own record has further notes.", "HSE06": 0.03, "DD-r²SCAN": 0.0, "HISS": 0.0}, {"member": "As_N–B_Ga", "note": "Its own record has further notes.", "HSE06": 0.07, "DD-r²SCAN": 0.01, "HISS": 0.02}, {"member": "As_N–O_N", "note": "Its own record has further notes.", "HSE06": 0.07, "DD-r²SCAN": 0.01, "HISS": 0.03}, {"member": "As_N–F_N", "note": "+1 is never the stable charge. Its own record has further notes.", "r²SCAN": 0.07}, {"member": "As_N–Mg_Ga", "note": "+2 is never the stable charge. +1 is never the stable charge. Its own record has further notes.", "HSE06": 0.04, "DD-r²SCAN": 0.0, "HISS": 0.0}, {"member": "Al_Ga–As_N", "note": "Its own record has further notes."}, {"member": "As_N–P_N", "HSE06": 0.0, "DD-r²SCAN": 0.02, "HISS": 0.02, "r²SCAN": 0.06}, {"member": "As_N–S_N", "note": "Its own record has further notes.", "HSE06": 0.04, "DD-r²SCAN": 0.0, "HISS": 0.01}, {"member": "As_N–Sc_Ga", "note": "Its own record has further notes.", "HSE06": 0.09, "DD-r²SCAN": 0.03, "HISS": 0.04}, {"member": "As_N–Mn_Ga", "HSE06": 0.0, "DD-r²SCAN": 0.01, "HISS": 0.0, "r²SCAN": 0.01}, {"member": "As_N–Ga_i", "note": "+2 is never the stable charge. Its own record has further notes."}, {"member": "As_N–As_N", "HSE06": 0.05, "DD-r²SCAN": 0.09, "r²SCAN": 0.01}]}]}